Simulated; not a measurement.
{"formula": "Nb2Si2O8(SO4)", "space_group": "Cc", "property": "large polarons", "method": {"name": "r²SCAN, by Fröhlich's model and Feynman's solution of it, from the band masses, the Born charges and the vibrations at Γ", "program": "dft", "known_error": "In our tests on six simple semiconductors and halides, the electrons' coupling lay within 20% of the value that follows from measurements in five (listed by Devreese, arXiv:cond-mat/0004497) and was half of it in CuCl (whose measured phonon we took from memory), and holes, edges of d or f bands and compounds of Pb, Bi or Po weren't tested."}, "notes": ["Masses are in electron masses, at the polar phonons' energy from each band edge, and α is the Fröhlich coupling. The model leaves out short-range forces, which can trap a carrier whatever its α.", "Here k is in the reciprocal vectors of the cell that is given.", "The remaining notes are on the crystal's structure and ground state.", "In a wide-gap oxide of Ti, V, Nb, Ta, Mo or W, the gap in r²SCAN is typically 0 to 15% below the measured edge of absorption, by our tests."], "caution": "Some of these results are doubtful; see the notes after them.", "structure": {"cell": {"a": 15.338, "b": 8.8, "c": 9.1, "beta": 125.23}, "sites": [["Nb", "4a", 0, 0.233, 0], ["Nb", "4a", 0.2248, 0.2521, 0.6648], ["Si", "4a", 0.1117, 0.0326, 0.8315], ["Si", "4a", 0.2487, 0.3897, 0.3346], ["S", "4a", 0.4676, 0.1054, 0.8338], ["O", "4a", 0.0338, 0.1399, 0.8559], ["O", "4a", 0.031, 0.0678, 0.1514], ["O", "4a", 0.0646, 0.3324, 0.4955], ["O", "4a", 0.1374, 0.3239, 0.1627], ["O", "4a", 0.1803, 0.0788, 0.5012], ["O", "4a", 0.1839, 0.1389, 0.7979], ["O", "4a", 0.2534, 0.3614, 0.5148], ["O", "4a", 0.2533, 0.4292, 0.8053], ["O", "4a", 0.3495, 0.3054, 0.3564], ["O", "4a", 0.3775, 0.18, 0.8263], ["O", "4a", 0.4591, 0.0585, 0.3513], ["O", "4a", 0.4604, 0.1354, 0.6701]], "relaxed_in": "r²SCAN", "starting_structure": "a calculated one from the Materials Project"}, "values": {"electron_frohlich_coupling": null, "electron_polaron_binding_meV": null, "electron_polaron_mass_m_e": null, "hole_frohlich_coupling": 6.15, "hole_polaron_binding_meV": null, "hole_polaron_mass_m_e": null, "mean_longitudinal_polar_phonon_meV": 87}, "ground_state": {"method": "r²SCAN", "program": "dft", "energy_above_hull_meV_per_atom": 0, "magnetic_order": "none"}, "notes_on_the_results": {"notes": ["ε∞ is 3.17 and ε₀ is 9.41, and 1/ε∞ − 1/ε₀, as a mean over directions, is 0.209. The longitudinal polar modes that screen most lie between 49 and 155 meV. One mean stands for them only roughly.", "Electrons, at a point near k = (0.38, 0, −0.23): the conductivity mass is 5.4, and α uses ⟨√m⟩² = 7.3. Summed over the polar modes, α is 7.35, and with a mean phonon of 87 meV the length √(ħ/2mω) is 2.4 Å. The polaron is bound by 757 meV, and its mass is 160. By direction and band, the masses run from about 4.5 to 15 or more, so one mass stands for them only roughly. The polaron's binding and mass are unsure, since so strongly coupled a carrier may well trap itself and hop, which a large polaron's model doesn't describe. None of these numbers for the electrons counts as a value, since in r²SCAN another valley at a point near k = (0, 0.35, 0), or a flat stretch of the band, lies within 0.05 eV of their edge, and the model leaves that out.", "Holes, at the zone-boundary point k = (1, 0, 0): the conductivity mass is 3.7, and α uses ⟨√m⟩² = 5.1. Summed over the polar modes, α is 6.15, and with a mean phonon of 87 meV the length √(ħ/2mω) is 2.9 Å. The polaron is bound by 604 meV, and its mass is 81. With the band's anisotropy, the coupling is taken to add to the polaron's mass as α = 7.53 would in a round band. By direction and band, the masses run from about 2.1 to 37 or more, so one mass stands for them only roughly. The polaron's binding and mass count as no value, since so strongly coupled a carrier may well trap itself and hop, which a large polaron's model doesn't describe."]}, "run_times": {"this_property": ["r²SCAN DFPT Γ-point phonons, permittivity and Born charges with their ground state (34 atoms, 3×3×3 k-mesh, further k-points of its own for the field's response): 2.9 min on 16 vCPUs (Intel Xeon).", "r²SCAN single point with band energies, 7 runs (34 atoms, 3×3×3 k-mesh): from 11 s (bands at 10 k-points) to 62 s (bands at 105 k-points) on 16 vCPUs, summing to 3.3 min.", "Together these used 99 vCPU-minutes."]}}